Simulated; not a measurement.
{"formula": "Cs2AgHgBr5", "space_group": "Cmc2_1", "property": "Bader charges", "method": {"name": "r²SCAN+rVV10, with Bader's analysis of the density", "program": "our DFT code", "known_error": "In our tests on over 100 crystals, our DFT code's and VASP's mean charges of an element differed by 0.01 e in the median, and by about 0.3 e at most, in perchlorates, where our DFT code's match a calculation with all the electrons."}, "notes": ["Sites are numbered by element in the order of the structure's list, and are given only where an element's atoms differ by 0.05 e or more.", "A Bader charge is not an oxidation state: in a salt it's usually smaller, and in an alloy it also counts how the atoms share the space.", "Our own script averages the atoms' charges, and gives any maximum of the density on a bond between two like atoms of a non-metal or metalloid to those atoms.", "The values leave out spin–orbit coupling.", "The remaining notes are on the crystal's structure and ground state.", "r²SCAN+rVV10 puts Cu's and Ag's filled d levels too high, so such a compound's gap is typically 1 to 2 eV too narrow, and can close."], "values": {"mean_charges_e": {"Cs": 0.84, "Ag": 0.46, "Hg": 0.77, "Br": -0.58}, "charges_of_unlike_sites_e": {"Br1": -0.46, "Br2": -0.59, "Br3": -0.6, "Br4": -0.57, "Br5": -0.68}, "mean_basin_volumes_Å3": {"Cs": 37.6, "Ag": 25.0, "Hg": 22.2, "Br": 38.6}}, "structure": {"cell": {"a": 4.55, "b": 20.421, "c": 13.927}, "sites": [["Cs", "4a", 0, 0.1178, 0], ["Cs", "4a", 0, 0.1318, 0.392], ["Ag", "4a", 0, 0.4365, 0.2683], ["Hg", "4a", 0, 0.2098, 0.6802], ["Br", "4a", 0, 0.077, 0.6643], ["Br", "4a", 0, 0.2884, 0.0495], ["Br", "4a", 0, 0.3043, 0.3246], ["Br", "4a", 0, 0.3385, 0.6953], ["Br", "4a", 0, 0.496, 0.9261]], "relaxed_in": "r²SCAN+rVV10", "starting_structure": "a calculated one from the Alexandria database"}, "ground_state": {"method": "r²SCAN+rVV10", "program": "our DFT code", "energy_above_hull_meV_per_atom": 33, "magnetic_order": "none"}, "notes_on_the_results": {"notes": ["The basins leave out 3% of the cell, where the density is under 0.001 electrons per bohr³."]}, "run_times": {"this_property": ["Our DFT code, r²SCAN+rVV10 single point with Bader charges (18 atoms, 81 k-points): 39 s on 16 vCPUs (Intel Xeon)."]}}